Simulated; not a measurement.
{"formula": "CaLa2Te4", "space_group": "P2/m", "property": "band gap under pressure", "method": {"name": "r²SCAN+rVV10, from cells of slightly less and more volume with the shape and atoms relaxed, at 0 K", "program": "dft", "known_error": "In our tests of r²SCAN on nine mostly stiff crystals without moments, the gap's dE/d ln V was on average 1.0 eV from the measured one and its dE/dP 7 meV per GPa, though a soft crystal's error per GPa can be many times that."}, "notes": ["The slopes leave out spin–orbit coupling, which can change them.", "The remaining notes are on the crystal's structure and ground state.", "Without spin–orbit coupling, a narrow gap in r²SCAN+rVV10 of a compound of Sb, Te, Hg or Tl can be too wide as well as too narrow.", "With spin–orbit coupling a gap in r²SCAN+rVV10 is usually too narrow, so it needn't be nearer the real one than the gap without."], "values": {"gap_slope_with_pressure_meV_per_GPa": -95.6, "gap_slope_with_log_volume_eV": 3.12, "least_direct_gap_slope_with_log_volume_eV": 3.12, "hydrostatic_bulk_modulus_GPa": 32.6}, "structure": {"cell": {"a": 7.694, "b": 4.597, "c": 7.882, "beta": 108.81}, "sites": [["Ca", "1a", 0, 0, 0], ["La", "1e", 0.5, 0.5, 0], ["La", "1g", 0.5, 0, 0.5], ["Te", "2m", 0.2511, 0, 0.753], ["Te", "2n", 0.2413, 0.5, 0.2538]], "relaxed_in": "r²SCAN+rVV10", "starting_structure": "a guess, made by putting other elements into another crystal's structure, and relaxing or resizing it with learned potentials"}, "ground_state": {"method": "r²SCAN+rVV10", "program": "dft", "energy_above_hull_meV_per_atom": 90, "band_gap_eV": 1.1, "band_gap_with_spin_orbit_eV": 0.88, "magnetic_order": "none"}, "notes_on_the_results": {"notes": ["With 2% less and more volume (steps of 0.02 in ln V), and the shape and atoms relaxed, the pressure changes by +0.68 and −0.62 GPa, which is a bulk modulus of 32.6 GPa. Each 1% of volume changes a by 0.41%, b by 0.27% and c by 0.27%, and the angles too.", "The r²SCAN+rVV10 gap changes by −65 meV when squeezed and by +60 meV when stretched, so dE/d ln V is 3.12 eV and dE/dP is −95.6 meV per GPa.", "The gap stays direct, so the least direct gap has nearly the same slope.", "The remaining notes are on the crystal's structure and ground state.", "Another structure of this formula, one from the Materials Project in space group I-42d, lies 71 meV per atom below the crystal."]}, "run_times": {"this_property": ["r²SCAN+rVV10 relaxation in a fixed cell, 7 runs (7 atoms, 144 k-points): from 8 s (1 step) to 23 s (3 steps) on 16 vCPUs, summing to 88 s.", "r²SCAN+rVV10 single point with band energies, 3 runs (7 atoms, bands at 46 k-points): from 9 s (36 k-points) to 11 s (32 k-points) on 4 vCPUs, summing to 29 s.", "Together these used 25 vCPU-minutes."]}}